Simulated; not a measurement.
{"formula": "Ba2PN3", "space_group": "Cmce", "property": "band gap", "method": {"name": "HSE06, without phonons or spin–orbit coupling, but for the values that name the coupling", "program": "dft", "known_error": "In our tests on 150 semiconductors to which it gave 1 to 4 eV, HSE06 missed the measured gap by 0.3 eV on average, and was up to about 1 eV too narrow in ionic ones."}, "notes": ["HSE06's band edges were sought on its k-mesh, at points where the ground state's bands lie at or near their edges, and where its own levels pointed to a narrower gap. So a place that symmetry doesn't fix is usually taken from those bands, and is only rough.", "Coordinates of k are in the reciprocal axes of the conventional cell."], "caution": "The crystal's structure or ground state is in some doubt; see the notes after the results.", "structure": {"cell": {"a": 5.513, "b": 11.546, "c": 12.626}, "sites": [["Ba", "8f", 0, 0.0529, 0.1425], ["Ba", "8f", 0, 0.1411, 0.5755], ["P", "8f", 0, 0.2406, 0.3265], ["N", "8e", 0.25, 0.2775, 0.25], ["N", "8f", 0, 0.1016, 0.3509], ["N", "8f", 0, 0.1753, 0.9293]], "relaxed_in": "r²SCAN", "starting_structure": "a calculated one from the Alexandria database"}, "values": {"band_gap_eV": 2.49, "gap_type": "direct", "valence_top_at": "near k = (0, 0.19, 0)", "conduction_bottom_at": "near k = (0, 0.19, 0)", "least_direct_gap_eV": 2.49, "band_gap_with_spin_orbit_eV": 2.49}, "ground_state": {"method": "r²SCAN", "program": "dft", "energy_above_hull_meV_per_atom": 41, "band_gap_eV": 1.79, "magnetic_order": "none"}, "notes_on_the_results": {"notes": ["The valence bands are as high at the zone-boundary point k = (0, 0, 0.5), to within 0.01 eV.", "Spin–orbit coupling doesn't change the gap in r²SCAN on this structure, and so is taken not to change HSE06's.", "The remaining notes are on the crystal's structure and ground state.", "The crystal lies 41 meV per atom above another structure of this formula, one built by analogy with a form of Sr₂CrN₃, in space group P-1."]}, "run_times": {"this_property": ["HSE06 single point with band energies (24 atoms, 24 k-points, bands at 5 k-points): 25 s on 16 vCPUs (AMD EPYC).", "r²SCAN+SOC single point with band energies (24 atoms, 24 k-points, with a search for the band edges over many further k-points): 28 s on 16 vCPUs (AMD EPYC).", "Together these used 14 vCPU-minutes.", "Of these, the runs added for a study of the band edges with spin–orbit coupling (methods run: r²SCAN+SOC) used 7.5 vCPU-minutes.", "A calculation may also rest on runs that weren't added for it."]}}